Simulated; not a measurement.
{"formula": "Ba2InAl", "space_group": "Imm2", "property": "plasma frequency and Fermi velocity", "method": {"name": "r²SCAN", "program": "The DFT code and BoltzTraP2 26.3.1", "known_error": "In our tests on 28 metals, its plasma frequencies missed the measured ones by 13% in the median and were mostly too high, most of all in the magnets Fe and FeSn, at 1.7 and 2.6 times the measured."}, "notes": ["BoltzTraP2 interpolated the bands from 290 irreducible k-points. The sums over the Fermi surface are at 300 K, without spin–orbit coupling. The plasma frequency is Drude's, unscreened. All electrons are taken to have one mean free path λ, which isn't calculated. Correlations that make electrons heavier are left out."], "structure": {"cell": {"a": 4.539, "b": 5.838, "c": 10.716}, "sites": [["Ba", "2a", 0, 0, 0], ["Ba", "2b", 0, 0.5, 0.1849], ["In", "2a", 0, 0, 0.4107], ["Al", "2b", 0, 0.5, 0.7707]], "relaxed_in": "r²SCAN", "starting_structure": "a calculated one from the Alexandria database"}, "values": {"plasma_frequency_eV": 3.15, "rms_fermi_velocity_1e5_m_per_s": 4.56, "resistivity_times_mean_free_path_1e-16_ohm_m2": 23.5, "lowest_plasma_frequency_eV": 2.24, "highest_plasma_frequency_eV": 3.88, "resistivity_times_mean_free_path_along_best_axis_1e-16_ohm_m2": 15.8, "resistivity_times_mean_free_path_along_worst_axis_1e-16_ohm_m2": 44.7}, "ground_state": {"method": "r²SCAN", "program": "dft", "energy_above_hull_meV_per_atom": 69, "magnetic_order": "none"}, "notes_on_the_results": {"notes": ["The plasma frequency is 3.88 eV along a, 3.11 along c and 2.24 along b, with a root mean square of 3.15. On their own k-mesh, these sums have 0.65 states per eV and atom at the Fermi level.", "The resistivity times λ is 15.8 × 10⁻¹⁶ Ω m² along a, 23.7 along c and 44.7 along b, with a harmonic mean of 23.5."]}, "run_times": {"this_property": ["r²SCAN single point with band energies, 3 runs (4 atoms, 320 k-points): from 23 s (bands at 110 k-points) to 34 s (bands at 320 k-points) on 4 vCPUs, summing to 89 s.", "BoltzTraP2, band interpolation and Boltzmann transport, 2 runs (4 atoms, 4 bands): 4 s (110 irreducible k-points) and 4 s (290 irreducible k-points) on 4 vCPUs (AMD EPYC).", "Together these used 6.5 vCPU-minutes."]}}